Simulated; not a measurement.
{"formula": "C17H17NO4Zn", "space_group": "C2", "property": "point defect", "of": {"defect": "N vacancy"}, "method": {"name": "HSE06 supercell at one k-point, with the atoms held where r²SCAN+rVV10 left them after a search in PBEsol, and corrected for its size", "program": "VASP 6.6.1, with our DFT code for the band gap and the permittivities, and pydefect 0.10.1 for the correction", "known_error": "Seven anion vacancies' levels were 0.5 eV from measured ones on average."}, "notes": ["Charges from +3 to −1 were calculated, in a supercell of 160 atoms whose images lie 9.7 Å apart. There, at one mean-value k-point, away from Γ, VASP relaxed eight defect structures with PBEsol, and then, with r²SCAN+rVV10, the best at each charge that the defect held. A relaxation stops, often at its first step in the second functional, once it is predicted to gain under 4 meV more in the first or 8 meV in the second, and that gain is counted. One that runs out of steps may have up to 50 meV left. The size correction (after Kumagai and Oba) uses a static permittivity of 3.2 to 3.5 by axis.", "Only the nearest neighbours are listed, so longer bonds may be left out.", "The remaining notes are on the crystal's structure and ground state.", "The gap in r²SCAN+rVV10 is typically 20 to 30% too narrow, by our tests."], "caution": "Some of these results are doubtful; see the notes after them.", "structure": {"cell": {"a": 32.761, "b": 6.404, "c": 7.316, "beta": 90.54}, "sites": [["N", "4c", 0.1713, -0.0063, 0.1531], ["H", "4c", -0.0089, 0.7253, 0.2815], ["H", "4c", 0.0201, 0.0431, 0.1388], ["H", "4c", 0.0181, 0.3895, 0.7997], ["H", "4c", 0.0361, 0.064, 0.634], ["H", "4c", 0.038, 0.46, 0.4181], ["H", "4c", 0.072, 0.5922, 0.9595], ["H", "4c", 0.0937, 0.0997, 0.1354], ["H", "4c", 0.1065, 0.9314, 0.6452], ["H", "4c", 0.1123, 0.515, 0.4131], ["H", "4c", 0.1435, 0.4611, 0.9633], ["H", "4c", 0.1456, 0.813, 0.9369], ["H", "4c", 0.1568, 0.1338, 0.1605], ["H", "4c", 0.1623, 0.9002, 0.422], ["H", "4c", 0.17, 0.6964, 0.2669], ["H", "4c", 0.1818, 0.0299, 0.695], ["H", "4c", 0.1941, 0.2114, 0.8677], ["H", "4c", 0.2026, 0.5557, 0.514], ["Zn", "4c", 0.2328, 0.0557, 0.2352], ["C", "4c", 0.0239, 0.7485, 0.279], ["C", "4c", 0.0401, 0.927, 0.1997], ["C", "4c", 0.0494, 0.3346, 0.7994], ["C", "4c", 0.0501, 0.6005, 0.3557], ["C", "4c", 0.0593, 0.1509, 0.7083], ["C", "4c", 0.0821, 0.9585, 0.198], ["C", "4c", 0.0796, 0.4479, 0.8897], ["C", "4c", 0.0921, 0.6313, 0.3529], ["C", "4c", 0.0992, 0.0775, 0.7128], ["C", "4c", 0.1085, 0.8112, 0.2742], ["C", "4c", 0.1196, 0.3744, 0.8926], ["C", "4c", 0.1297, 0.187, 0.8067], ["C", "4c", 0.1541, 0.8453, 0.2847], ["C", "4c", 0.1716, 0.0945, 0.8252], ["C", "4c", 0.1718, 0.9145, 0.9654], ["C", "4c", 0.2106, 0.7873, 0.9394], ["C", "4c", 0.2212, 0.4267, 0.4618], ["O", "4c", 0.207, 0.3258, 0.3283], ["O", "4c", 0.2103, 0.6599, 0.8086], ["O", "4c", 0.2409, 0.8207, 0.0415], ["O", "4c", 0.2451, 0.8898, 0.4597]], "relaxed_in": "r²SCAN+rVV10", "starting_structure": "a measured one from the Crystallography Open Database"}, "values": {"host_band_gap_eV": 5.15, "stable_charges": [1, 0, -1], "transition_levels": [{"charges": "+1/0", "above_valence_band_eV": 0.74, "below_conduction_band_eV": 4.41}, {"charges": "0/-1", "above_valence_band_eV": 3.68, "below_conduction_band_eV": 1.47}]}, "ground_state": {"method": "r²SCAN+rVV10", "program": "our DFT code", "energy_above_hull_meV_per_atom": 150, "magnetic_order": "none"}, "notes_on_the_results": {"notes": ["VASP then ran HSE06 on three of the defect's structures and on the perfect cell, with the atoms held. Those are the states that were stable in r²SCAN or might become so, and the hybrid hasn't tested any other charge. The valence-band top is the perfect cell's highest level, moved by r²SCAN's step from its k-point to the true top, and the gap of 5.1 eV is HSE06's by our DFT code.", "As the Fermi level rises through the gap, the defect's charge goes from +1 to 0, then −1. (+1/0) lies 0.74 eV above the valence-band top and 4.41 eV below the conduction-band bottom. (0/−1) lies 3.68 eV above the valence-band top and 1.47 eV below the conduction-band bottom.", "Counting from the valence-band top, the study from r²SCAN+rVV10's energies, in the same gap, has (+1/0) at 0.72 eV; (0/−1) at 3.63 eV.", "At a charge of +1, one H atom nearby moves 1.5 Å, into the empty site, and then has 1 C at 1.19 Å, while one other H atom moves 1.5 Å. At a charge of 0, with one unpaired electron and 38% of the atoms' spin on one C, one H atom nearby moves 1.7 Å, and then has 1 C at 1.08 Å, while one other H atom moves 1.3 Å, and one C and one H have formed a bond of 1.09 Å. At a charge of −1, one H atom nearby moves 1.9 Å, and then has 1 C at 1.10 Å, while 3 other H atoms move 1.1 to 1.6 Å, and one C and one H have formed a bond of 1.09 Å.", "HSE06 often makes so wide a gap too narrow, by a few tenths of an eV or, in the widest, by over 2 eV, so levels may lie further from one edge or both than is given, and one just inside the true gap may be missed.", "The remaining notes are on the crystal's structure and ground state.", "Its volume ends 6% smaller than in the measured structure from which it began. The calculation leaves out thermal and zero-point expansion."]}, "run_times": {"this_property": ["Our DFT code, r²SCAN single point, 2 runs (80 atoms): 13 s (20 k-points) and 25 s (60 k-points) on 16 vCPUs (AMD EPYC).", "Our DFT code, r²SCAN single point with band energies, 3 runs (80 atoms): from 18 s (20 k-points, bands at 10 k-points) to 29 s (20 k-points, bands at 37 k-points) on 16 vCPUs, summing to 71 s.", "Our DFT code, HSE06 single point with band energies (80 atoms, 9 k-points, bands at 2 k-points): 5.7 min on 16 vCPUs (Intel Xeon).", "Our DFT code, r²SCAN DFPT Γ-point phonons, permittivity and Born charges with their ground state (80 atoms, 20 k-points, further k-points of its own for the field's response): 20 min on 16 vCPUs (Intel Xeon).", "pydefect, finite-size charge corrections, 9 runs: 2 to 4 s each on 4 vCPUs (AMD EPYC), summing to 29 s.", "Its runs, timed or not, include those on the perfect crystal, and the semilocal search for the defect's structures."]}}